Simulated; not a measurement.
{"material": "amorphous Si₇₃Al₂₁La₆ oxynitride with 35% N", "family": "silicate, aluminate and oxynitride glasses", "design": {"Al": 21, "Mg": 0, "Sr": 0, "La": 6, "Y": 0, "Sc": 0, "Ta": 0, "Ti": 0, "nitrogen": 35}, "nominal_atomic_percent": {"Si": 28.21, "Al": 8.12, "La": 2.32, "O": 39.88, "N": 21.47}, "method": "A learned potential (a NEP fitted to r²SCAN) cooled 16 melts of about 401 atoms from 4035 K at 7 K/ps in LAMMPS. Anions were kept from pairing in the melts, and any percentage of N in the name is of the anions. The densities and neighbours are the potential's, at 300 K, over the 16 that stayed amorphous. The mean coordination counts the anions around a cation, which lie within 2.4 Å of Al, 3.2 Å of La and 2.1 Å of Si, or 0.1 Å more for nitrogen. The neighbours are counted in the same way. The rest are means over small cells, which the potential quenched faster. r²SCAN in the DFT code relaxed the atoms without spin, in a cell whose volume the potential had set, and HSE06 was run on the result. A gap lies between a cell's highest filled and lowest empty levels at Γ, so tail and defect states count. The formation energy is from the elements' crystals and O₂ and N₂ molecules, with no correction. The quench is many orders of magnitude faster than any real melt's, and the glass has no hydrogen or pores, so a deposited film may be denser or lighter. This composition may crystallise, unmix or lose nitrogen when it is really melted.", "check_against_measurements": {"summary": "This method's density was compared with 56 measurements on bulk silicate, aluminate and oxynitride glasses, of which 23 were new after the potential's last refit. It was 4% low on average and 11% low at worst, in the only glass with Ta, and a change between two glasses was off by 3.7% (root mean square). Only one glass had Ti, and every one with nitrogen also had Mg, Sr, Sc, Y or La. The number density is the same quantity over the known mean mass, so it has the same errors. No deposited film was compared, and nor was any gap, formation energy or coordination number.", "properties": {"density": {"bar": "met", "least_change_taken_as_resolved": "8%"}, "number density": {"bar": "met", "least_change_taken_as_resolved": "8%"}}}, "density_g_per_cm3": {"mean": 2.989, "standard_error": 0.007}, "atoms_per_nm3": {"mean": 79.195, "standard_error": 0.205}, "mean_coordination": {"mean": 4.235, "standard_error": 0.006}, "formation_energy_ev_per_atom": {"mean": -2.274, "standard_error": 0.012}, "r2scan_gap_ev": {"mean": 3.099, "standard_error": 0.193}, "hse06_gap_ev": {"mean": 4.374, "standard_error": 0.203}, "each_glass_density_g_per_cm3": [2.965, 2.966, 3.03, 3.021, 2.981, 2.999, 2.99, 2.926, 3.002, 2.942, 3.011, 2.999, 3.012, 3.016, 2.968, 2.994], "neighbours": {"Al": {"O": {"number": 2.756, "distance_angstrom": 1.816}, "N": {"number": 1.428, "distance_angstrom": 1.893}}, "La": {"O": {"number": 5.409, "distance_angstrom": 2.625}, "N": {"number": 1.805, "distance_angstrom": 2.728}}, "Si": {"O": {"number": 2.167, "distance_angstrom": 1.645}, "N": {"number": 1.837, "distance_angstrom": 1.732}}}, "small_cells": {"asked": 6, "relaxed": 6, "with_hse06": 6, "whose_relaxation_ended_early": 0, "with_crystalline_order": 0}, "run_times": ["a learned potential's quench at 7 K/ps in LAMMPS, 4 melts to a run, 4 runs (401 atoms): 4,833 to 5,341 s each on 4 vCPUs (AMD EPYC).", "a learned potential's quench of 6 small cells in LAMMPS (80 atoms): 293 s on 4 vCPUs (AMD EPYC).", "r²SCAN relaxation, 6 runs (80 to 83 atoms): 22 to 35 s each on 16 vCPUs (AMD EPYC).", "r²SCAN single point, 6 runs (80 to 83 atoms): 5 to 10 s each on 16 vCPUs (AMD EPYC).", "HSE06 single point, 6 runs (80 to 83 atoms): 10 to 26 s each on 16 vCPUs (AMD EPYC, Intel Xeon)."]}